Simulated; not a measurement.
{"formula": "PbPuF6", "space_group": "R-3m", "property": "Bader charges", "method": {"name": "r²SCAN+U (U = 1 eV on Pu), with Bader's analysis of the density", "program": "our DFT code", "known_error": "In our tests on over 100 crystals, our DFT code's and VASP's mean charges of an element differed by 0.01 e in the median, and by about 0.3 e at most, in perchlorates, where our DFT code's match a calculation with all the electrons."}, "notes": ["A Bader charge is not an oxidation state: in a salt it's usually smaller, and in an alloy it also counts how the atoms share the space.", "Our own script averages the atoms' charges, and gives any maximum of the density on a bond between two like atoms of a non-metal or metalloid to those atoms.", "The values leave out spin–orbit coupling.", "The remaining notes are on the crystal's structure and ground state.", "An order of f orbitals can distort a crystal far more here than it really does.", "r²SCAN+U can choose the wrong magnetic order, or give one to a crystal that really has none."], "caution": "The crystal's structure or ground state is in some doubt; see the notes after the results.", "structure": {"cell": {"a": 6.393, "c": 16.591}, "sites": [["Pb", "3a", 0, 0, 0], ["Pu", "3b", 0, 0, 0.5], ["F", "18h", 0.1556, 0.8444, 0.579]], "relaxed_in": "r²SCAN+U (U = 1 eV on Pu)", "starting_structure": "a calculated one from the Open Quantum Materials Database"}, "values": {"mean_charges_e": {"Pb": 1.69, "Pu": 2.77, "F": -0.74}, "mean_basin_volumes_Å3": {"Pb": 22.8, "Pu": 16.7, "F": 18.2}}, "ground_state": {"method": "r²SCAN+U", "program": "our DFT code", "energy_above_hull_meV_per_atom": 79, "magnetic_order": "ferromagnetic", "kind_of_order_is_decided_in_this_method": false}, "notes_on_the_results": {"notes": ["The basins leave out 24% of the cell, where the density is under 0.001 electrons per bohr³.", "The remaining notes are on the crystal's structure and ground state.", "The crystal's relaxation began in space group Fm-3m with 8 atoms in the primitive cell, and didn't keep that symmetry.", "The ground state's moments on plutonium are the spins alone, without the orbital moments that spin–orbit coupling brings. The real moments on plutonium, and their order, may be quite different, or they may vanish.", "The magnetic order is undecided, since the lowest states are too close to rank with confidence.", "The gap depends on the order: in r²SCAN+U and on the same k-points, another state, with opposed spins and no net moment, has a gap that is 0.20 eV wider."]}, "run_times": {"this_property": ["Our DFT code, r²SCAN+U single point with Bader charges (8 atoms, 6×6×6 k-mesh, spin-polarised): 47 s on 4 vCPUs (Intel Xeon)."]}}